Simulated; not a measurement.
{"material": "amorphous Si₈₂P₁₈ oxide", "family": "silicate glasses and oxynitrides", "design": {"base": "Si", "second": "P", "second_percent": 18, "third": null, "third_percent": 0, "fourth": null, "fourth_percent": 0, "nitrogen": 0}, "nominal_atomic_percent": {"O": 67.64, "P": 5.83, "Si": 26.54}, "method": "One cell of this glass, which learned potentials quenched from the melt and DFT then relaxed. One cell's values scatter about the glass's. Springs kept the hot anions from pairing. So fast a quench leaves more disorder than a real glass has, and the composition may really crystallise or unmix. VASP then calculated the cells in r²SCAN+rVV10 at one k-point, without spin. A cell counts as relaxed if no force is over 0.15 eV/Å. A learned potential proposes how the ions follow a strain or a field, and directions in which it slides are pinned. That can leave one cell's modulus a fifth too high. The moduli are Voigt's averages, an upper bound. Neighbours are counted within 1.32 times the cation's usual distance to its three nearest anions, and their means are over the cations. The mean bond length averages each kind of bond's median. The formation energy is from the elements' crystals and molecules, whose runs had their own cutoff and k-meshes, with no correction. The electrons' responses are plain r²SCAN's. The spectrum is of independent electrons on a finer mesh, with the empty bands raised by HSE06's shift. Tauc's line is fitted where α is 30,000 to 200,000 per cm, and no gap is given where it ends well below the cells' lowest transitions. The index is at 633 nm, from ε∞ in a finite field, with that spectrum's dispersion.", "check_against_measurements": {"summary": "Against measurements on dense films and bulk glasses of oxides and oxynitrides, this method's mean error, and its root-mean-square error in a change, were: density 1% low and 5% (45 cases); Young's modulus 18% low and 21% (29 cases); index 1% high and 3% (34 cases); dielectric constant κ 3% low and 37% (76 cases); Tauc gap 13% low and 23% (31 cases, and 1 with no value). Over amorphous materials of all sorts, they were 1% high and 2% for 50 bond lengths, and 1% high and 13% for 53 coordination numbers. No formation energy or thermal conductivity was compared.", "properties": {"density": {"bar": "met", "least_change_taken_as_resolved": "12%"}, "Young's modulus": {"bar": "missed, with an error in a change of 21% (23% among films), against a bar of 11% and 64% for predicting no change", "least_change_taken_as_resolved": "26%"}, "refractive index": {"bar": "missed, with an error in a change of 4.1% among films, against a bar of 3.5% and 19% for predicting no change", "least_change_taken_as_resolved": "7%"}, "dielectric constant κ": {"bar": "missed, with an error in a change of 37% (45% among films), against a bar of 15% and 90% for predicting no change", "least_change_taken_as_resolved": "57%"}, "Tauc gap": {"bar": "missed, with an error in a change of 23%, against a bar of 9% and 39% for predicting no change", "least_change_taken_as_resolved": "26%"}, "mean bond length": {"bar": "missed, with an error in a change of 2.7% among films, against a bar of 2% and 22% for predicting no change", "least_change_taken_as_resolved": "4%"}, "mean coordination number": {"bar": "missed, with an error in a change of 13% (15% among films), against a bar of 10% and 69% for predicting no change", "least_change_taken_as_resolved": "17%"}}}, "atoms_in_the_cell": {"O": 69, "P": 6, "Si": 27}, "density_g_per_cm3": 2.254, "youngs_modulus_gpa": 55.848, "mean_coordination": 3.97, "mean_bond_length_angstrom": 1.604, "formation_energy_ev_per_atom": -2.801, "bulk_modulus_gpa": 36.81, "shear_modulus_gpa": 22.391, "failures": [], "structure_from_the_learned_potential": {"cubic_cell_side_angstrom": 11.441, "positions_angstrom": {"O": [[0.596, 8.53, 10.972], [3.874, 0.012, 8.981], [5.165, 9.581, 3.767], [2.904, 3.969, 0.336], [9.262, 4.986, 10.983], [3.57, 3.043, 8.724], [1.403, 9.115, 4.482], [5.814, 9.85, 9.453], [5.064, 0.23, 2.2], [5.126, 4.989, 7.811], [1.918, 2.33, 5.299], [7.068, 10.365, 0.79], [1.948, 0.536, 7.212], [8.138, 6.516, 1.431], [7.561, 0.235, 2.951], [11.252, 0.983, 5.693], [2.135, 8.817, 8.991], [0.008, 4.536, 5.68], [1.365, 10.775, 10.25], [8.088, 5.033, 8.72], [1.723, 6.279, 11.432], [4.569, 1.081, 6.751], [11.247, 8.408, 6.517], [0.815, 6.729, 4.729], [10.58, 0.119, 3.197], [8.047, 8.36, 5.137], [0.456, 4.991, 3.156], [4.484, 7.967, 8.225], [6.356, 1.583, 4.863], [8.944, 1.654, 4.664], [3.497, 9.997, 6.923], [4.32, 3.02, 4.854], [6.773, 1.528, 0.746], [0.386, 1.68, 10.116], [2.693, 2.854, 2.781], [7.763, 10.951, 5.476], [2.312, 1.431, 0.472], [9.718, 4.446, 1.987], [1.041, 4.241, 9.828], [8.457, 0.241, 10.624], [7.578, 6.014, 3.909], [6.178, 4.716, 1.93], [2.314, 7.703, 6.633], [5.604, 7.315, 5.046], [11.084, 2.633, 3.591], [3.402, 5.403, 9.634], [7.58, 6.291, 6.574], [2.866, 10.157, 2.624], [2.363, 4.794, 4.65], [9.074, 9.654, 7.264], [8.731, 9.142, 10.661], [10.1, 3.368, 9.119], [4.49, 10.913, 11.303], [0.591, 3.26, 1.239], [3.918, 0.402, 4.43], [5.869, 7.366, 2.44], [10.716, 6.687, 0.915], [1.295, 8.083, 1.965], [6.06, 0.851, 9.754], [9.529, 7.238, 8.194], [3.412, 7.699, 3.482], [7.78, 2.839, 10.113], [6.978, 7.463, 8.869], [9.667, 1.651, 1.361], [6.477, 9.298, 7.033], [11.137, 9.424, 8.874], [9.487, 10.518, 1.205], [0.2, 0.104, 0.943], [0.65, 2.668, 7.673]], "P": [[0.825, 5.188, 4.664], [4.099, 4.405, 8.652], [0.939, 9.384, 9.768], [5.032, 11.113, 9.971], [10.283, 0.359, 1.673], [8.421, 10.325, 0.002]], "Si": [[0.708, 7.326, 0.678], [7.297, 1.437, 10.676], [3.481, 0.107, 7.407], [0.209, 3.002, 9.177], [7.842, 9.554, 6.203], [8.803, 4.055, 9.771], [1.077, 8.031, 5.631], [7.205, 6.941, 5.152], [6.565, 0.24, 1.686], [2.202, 4.933, 10.7], [7.645, 0.739, 4.474], [10.476, 1.358, 4.33], [2.225, 8.744, 3.111], [2.175, 2.86, 1.257], [5.969, 8.614, 8.398], [5.017, 7.952, 3.667], [1.09, 0.701, 11.158], [9.416, 5.688, 0.976], [11.069, 3.753, 2.45], [4.228, 10.794, 3.24], [2.822, 3.253, 4.349], [10.204, 8.623, 7.724], [1.058, 1.679, 6.479], [3.141, 8.614, 7.658], [4.81, 1.523, 5.213], [6.873, 6.035, 2.391], [8.048, 6.502, 8.097]]}}, "structure_relaxed_by_dft": {"cubic_cell_side_angstrom": 11.469, "positions_angstrom": {"O": [[0.639, 8.531, 10.995], [3.828, 0.053, 9.057], [5.208, 9.56, 3.709], [2.935, 3.95, 0.345], [9.265, 5.018, 11.052], [3.576, 3.08, 8.814], [1.377, 9.107, 4.5], [5.824, 9.973, 9.376], [5.014, 0.254, 2.226], [5.107, 5.029, 7.86], [2.001, 2.313, 5.349], [7.06, 10.435, 0.852], [1.87, 0.579, 7.304], [8.167, 6.549, 1.518], [7.506, 0.383, 2.949], [11.28, 1.063, 5.693], [2.154, 8.85, 9.021], [0.104, 4.488, 5.616], [1.285, 10.795, 10.24], [8.031, 5.086, 8.821], [1.717, 6.266, 0.05], [4.468, 1.161, 6.834], [11.281, 8.315, 6.528], [0.94, 6.685, 4.749], [10.597, 0.18, 3.188], [8.077, 8.279, 5.144], [0.551, 5.003, 3.115], [4.529, 8.054, 8.191], [6.415, 1.417, 5.132], [8.966, 1.718, 4.657], [3.452, 10.089, 6.975], [4.404, 2.93, 4.774], [6.701, 1.565, 0.715], [0.337, 1.699, 10.107], [2.686, 2.745, 2.77], [8.033, 10.875, 5.308], [2.298, 1.407, 0.407], [9.79, 4.495, 2.012], [1.051, 4.254, 9.883], [8.415, 0.254, 10.677], [7.52, 5.926, 3.938], [6.253, 4.632, 1.843], [2.347, 7.745, 6.657], [5.606, 7.329, 5.07], [11.143, 2.669, 3.575], [3.391, 5.434, 9.683], [7.561, 6.255, 6.603], [2.86, 10.179, 2.673], [2.456, 4.739, 4.596], [9.12, 9.604, 7.252], [8.71, 9.195, 10.757], [10.118, 3.472, 9.145], [4.579, 10.954, 11.325], [0.616, 3.252, 1.216], [3.984, 0.302, 4.524], [5.846, 7.279, 2.457], [10.727, 6.736, 0.911], [1.287, 8.109, 1.981], [6.046, 0.918, 9.739], [9.553, 7.188, 8.206], [3.41, 7.72, 3.511], [7.824, 2.852, 10.14], [7.024, 7.589, 8.82], [9.682, 1.703, 1.344], [6.522, 9.419, 6.963], [11.169, 9.354, 8.887], [9.471, 10.606, 1.235], [0.157, 0.135, 0.915], [0.641, 2.755, 7.689]], "P": [[0.93, 5.156, 4.621], [4.097, 4.439, 8.712], [0.937, 9.379, 9.784], [5.045, 11.194, 9.972], [10.286, 0.412, 1.667], [8.396, 10.384, 0.052]], "Si": [[0.705, 7.343, 0.696], [7.276, 1.476, 10.695], [3.407, 0.161, 7.488], [0.187, 3.053, 9.201], [7.921, 9.536, 6.141], [8.805, 4.107, 9.829], [1.104, 8.005, 5.646], [7.193, 6.883, 5.163], [6.509, 0.306, 1.691], [2.213, 4.937, 10.766], [7.704, 0.739, 4.498], [10.501, 1.422, 4.326], [2.22, 8.757, 3.135], [2.197, 2.819, 1.235], [6.007, 8.728, 8.335], [5.03, 7.926, 3.664], [1.042, 0.709, 11.141], [9.425, 5.731, 1.014], [11.139, 3.781, 2.427], [4.246, 10.786, 3.269], [2.889, 3.181, 4.323], [10.237, 8.565, 7.726], [1.049, 1.742, 6.508], [3.155, 8.675, 7.677], [4.838, 1.461, 5.292], [6.862, 5.939, 2.379], [8.035, 6.517, 8.116]]}}, "run_times": ["melt and quench on the learned potential PET-MAD-S 1.6, 6 runs (102 atoms): 7,187 to 7,778 s each on 4 vCPUs (AMD EPYC).", "r²SCAN+rVV10 relaxation in VASP, 6 runs (102 atoms): 231 to 1,124 s each on 16 vCPUs (AMD EPYC, Intel Xeon).", "r²SCAN response to a field in VASP, 4 runs (102 atoms): 877 to 1,546 s each on 16 vCPUs (AMD EPYC, Intel Xeon).", "r²SCAN+rVV10 force constants in VASP, 4 runs (102 atoms): 403 to 863 s each on 16 vCPUs (AMD EPYC, Intel Xeon).", "r²SCAN+rVV10 elastic constants in VASP, 6 runs (102 atoms): 722 to 1,436 s each on 16 vCPUs (AMD EPYC, Intel Xeon).", "HSE06 levels in VASP, 4 runs (102 atoms): 115 to 156 s each on 16 vCPUs (AMD EPYC, Intel Xeon).", "r²SCAN optical spectrum in VASP, 4 runs (102 atoms): 301 to 840 s each on 16 vCPUs (AMD EPYC, Intel Xeon).", "r²SCAN response to a field in VASP (again, by damped steps, as the Born charges had missed their sum rule), 2 runs (102 atoms): 1,224 to 1,338 s each on 16 vCPUs (Intel Xeon)."]}